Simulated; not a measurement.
{"formula": "Pd3AgAu", "space_group": "C2/m", "property": "Mössbauer parameters", "of": {"nucleus": "197Au"}, "method": {"name": "r²SCAN", "program": "dft", "known_error": "Those of linear gold(I) were 11 to 38% too small, and those of square-planar gold(III) up to 1.9 mm/s off, most of all where the measured one is near zero. These runs use the DFT code's usual PAW data, as the ground state did."}, "notes": ["The hyperfine field rests on the calculated magnetic order, leaves out its orbital and dipolar parts, which can be as large, and isn't given as a value. It has hardly been tested at this nucleus, and may be several times off.", "Spin–orbit coupling is left out, which can move the gradients at and beside Au. In our tests it moved some heavy elements' by next to nothing, and Bi's in Bi₂Se₃ by over half.", "The gradients are those of the magnetic state, whose order, uneven filling of the orbitals or slight distortion can give a site a gradient or an asymmetry that the structure's symmetry forbids."], "caution": "The crystal's structure or ground state is in some doubt; see the notes after the results.", "values": {"sites": {"Au": {"isomer_shift_mm_per_s": null, "quadrupole_splitting_mm_per_s": -0.3, "Vzz_1e21_V_per_m2": -2.76, "asymmetry": 0.5, "Vzz_axis": "at 17° to its shortest bond (to Pd)", "contact_hyperfine_field_T": null}}}, "structure": {"cell": {"a": 14.44, "b": 3.97, "c": 5.645, "beta": 101.51}, "sites": [["Pd", "4i", 0.0008, 0, 0.2549], ["Pd", "4i", 0.2002, 0, 0.3563], ["Pd", "4i", 0.4009, 0, 0.4506], ["Ag", "4i", 0.1991, 0, 0.8471], ["Au", "4i", 0.4001, 0, 0.9464]], "relaxed_in": "r²SCAN", "starting_structure": "a calculated one from the Alexandria database"}, "ground_state": {"method": "r²SCAN", "program": "dft", "energy_above_hull_meV_per_atom": 14, "magnetic_order": "ferromagnetic", "kind_of_order_is_decided_in_this_method": false}, "notes_on_the_results": {"notes": ["The parameters are for atoms at rest. Velocities are for the γ ray of 77.3 keV. The splitting has the sign of eQVzz, for the ground level's tabulated quadrupole moment Q of +547 mb (Stone, IAEA, INDC(NDS)-0833, 2021).", "At Au the isomer shift comes out as +0.86 mm/s.", "At Au the calculation gives a contact hyperfine field of −5.8 T, counted as positive along the crystal's net spin moment.", "By Löwdin's projections in the DFT code, Au's d orbitals hold 9.74 electrons, and dxy + dx²−y² − (dxz + dyz)/2 − dz² is +0.01, with z along the axis of Vzz. These counts move charge from anions to cations, so they compare only between sites with like neighbours, and to about 0.03 electron. A positive imbalance makes Vzz more positive, but uneven p orbitals, which aren't counted, often outweigh it.", "The isomer shift is against a source in Pt, from the density at the nucleus by a straight line that is fitted to the measured shifts of 12 sites. It misses those by nearly a fifth of their range, so the shift isn't given as a value.", "The remaining notes are on the crystal's structure and ground state.", "The magnetic order is undecided, since the lowest states are too close to rank with confidence. DFT often gives a metal weak moments that the real one lacks, so this one's may not be real.", "We don't give the band gap with spin–orbit coupling, which is in doubt."]}, "run_times": {"this_property": ["r²SCAN single point with electric field gradients (10 atoms, 2,880 k-points, spin-polarised): 3.2 min on 16 vCPUs (Intel Xeon).", "r²SCAN single point with electric field gradients on a coarser k-mesh as a check (10 atoms, 1,375 k-points, spin-polarised): 2.6 min on 16 vCPUs (Intel Xeon).", "r²SCAN single point (10 atoms, 588 k-points, spin-polarised): 81 s on 16 vCPUs (AMD EPYC).", "Together these used 1.9 vCPU-hours."]}}